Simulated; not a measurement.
{"series": "Crystals of M(C9H19N2)2Cl (C9H19N2 is CCC(=NC(C)C)[N-]C(C)C)", "what_changes": "the metal M, or the crystal's form", "about": "These values are gathered from the members' own records, and the series may have further members that aren't given here. A pair of members is compared in the methods that have both. The methods disagree on it if two put it in opposite orders, each by more than any stated margin, and it's otherwise too close to tell if one is within that margin. Signs are counted likewise. A percentage is null where the mean size is within the margin. Agreement between methods doesn't show that they're right.", "quantities": [{"quantity": "the static energy of sublimation, in kJ/mol", "methods_and_checks": ["Plane-wave PAW DFT in VASP 6.6.1, at 520 eV, without spin–orbit coupling. rev-vdW-DF2 relaxed the crystal, with its cell and in its starting symmetry unless a mode at Γ proved clearly unstable, and the free molecule. r²SCAN-D4, r²SCAN+rVV10 and, in all but the dearest crystals, PBE0-D4 are single points on those structures. The compound is taken to stay this crystal and to evaporate whole: melting, other crystal forms, the loss of a ligand and decomposition weren't calculated, so a value doesn't show that it can be sublimed. In a check against measurements, rev-vdW-DF2 met our marks for enthalpies and temperatures, but missed our mark for changes between like compounds. They're mostly halides, carbonyls, cyclopentadienyls and β-diketonates, with no amide or alkoxide. Some vibrations, single points and gases' shapes were redone after its first scores. On 69 measured crystals the enthalpy's mean error was 13% in rev-vdW-DF2, 13% in r²SCAN-D4, 19% in r²SCAN+rVV10 and 11% in PBE0-D4, with biases of +8%, +3%, +17% and +3%. Part of that is the measurements', as two of one compound differ by 13% on average, in the 39 that have several. In rev-vdW-DF2 the change between 92 like pairs was off by 14 kJ/mol (81% of its mean size), with the right sign in 40 of the 53 changes of 10 kJ/mol or more. On 29, the kelvins at which a measured pressure is reached were off by 8%, 12%, 8% and 12%, in that order of methods, and the pressures by a mean 1.0, 1.6, 1.0 and 1.7 powers of ten. For the 16 metal-organics, hypothetical packings included, log10 of the calculated pressure over the measured one averaged +1.2, +1.9, +0.1 and +2.4, and 9 M(acac)3's entropies of sublimation were 12 to 20% too high, which r²SCAN+rVV10's high enthalpies offset. Hypothetical packings were off by 24% in 25 enthalpies and 15% in 6 temperatures, in rev-vdW-DF2. The worst temperature, ZrBr4's, was off by -44%."], "members": [{"member": "Al(C9H19N2)2Cl in C2/c, COD 7005846", "rev-vdW-DF2": 135.5, "r²SCAN-D4": 119.0, "r²SCAN+rVV10": 139.5, "PBE0-D4": 111.7}, {"member": "Ga(C9H19N2)2Cl in C2/c, hypothetical, packed as its analogue in COD 7005846", "rev-vdW-DF2": 134.0, "r²SCAN-D4": 119.9, "r²SCAN+rVV10": 139.0, "PBE0-D4": 113.8}, {"member": "In(C9H19N2)2Cl in C2/c, hypothetical, packed as its analogue in COD 7005846", "rev-vdW-DF2": 130.9, "r²SCAN-D4": 116.8, "r²SCAN+rVV10": 136.3, "PBE0-D4": 111.6}], "agreement": {"margin": 2.0, "all methods": {"on_each_member's_sign": {"agree": 3, "disagree": 0}, "on_each_pair's_order": {"agree": 1, "disagree": 0, "too_close_to_tell": 2}}, "r²SCAN-D4 against rev-vdW-DF2": {"on_each_member's_sign": {"agree": 3, "disagree": 0}, "on_each_pair's_order": {"agree": 2, "disagree": 0, "too_close_to_tell": 1}, "mean_difference": -14.9, "mean_absolute_difference_as_percent_of_the_mean_size": 11.2, "mean_absolute_difference_in_changes_between_members_as_percent_of_their_mean_size": 52.2}, "r²SCAN+rVV10 against rev-vdW-DF2": {"on_each_member's_sign": {"agree": 3, "disagree": 0}, "on_each_pair's_order": {"agree": 2, "disagree": 0, "too_close_to_tell": 1}, "mean_difference": 4.8, "mean_absolute_difference_as_percent_of_the_mean_size": 3.6, "mean_absolute_difference_in_changes_between_members_as_percent_of_their_mean_size": 30.4}, "PBE0-D4 against rev-vdW-DF2": {"on_each_member's_sign": {"agree": 3, "disagree": 0}, "on_each_pair's_order": {"agree": 1, "disagree": 0, "too_close_to_tell": 2}, "mean_difference": -21.1, "mean_absolute_difference_as_percent_of_the_mean_size": 15.8, "mean_absolute_difference_in_changes_between_members_as_percent_of_their_mean_size": 97.8}}}]}